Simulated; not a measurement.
{"formula": "Ag5BiS4", "space_group": "Immm", "property": "refractive index and optical absorption", "method": {"name": "r²SCAN by independent particles, moved to HSE06's gap, without excitons, local fields, phonons or spin–orbit coupling", "program": "dft", "known_error": "In our tests on 54 crystals with direct gaps over 1.2 eV, it missed the refractive index measured below the gap by 3% on average, while Abbe numbers were about a quarter too high, and absorption near the edge was often only half the measured."}, "notes": ["If p, d or f levels of Bi form a band edge, spin–orbit coupling mixes them, which can shrink the spread between polarisations.", "The onsets share the error of HSE06's gap. In our tests on 56 compounds of Tl, Pb or Bi, HSE06 without spin–orbit coupling missed the measured gap by 0.5 eV on average, and was usually too wide.", "Coordinates of k are in the reciprocal axes of the conventional cell.", "The remaining notes are on the crystal's structure and ground state.", "The ground state's two gaps alone don't show whether spin–orbit coupling has inverted the bands.", "r²SCAN puts Cu's and Ag's filled d levels too high, so such a compound's gap is typically 0.6 to 1.1 eV too narrow, and can close.", "With spin–orbit coupling a gap in r²SCAN is usually too narrow, unless the bands are inverted, so it needn't be nearer the real one than the gap without."], "caution": "Some of these results are doubtful; see the notes after them.", "values": {"refractive_index_at_long_wavelengths": 3.19, "electronic_permittivity": 10.2, "refractive_index_at_589_nm": 3.75, "refractive_index_at_589_nm_by_polarisation": {"along a": 3.7, "along b": 3.89, "along c": 3.67}, "birefringence_at_long_wavelengths": 0.229, "birefringence_at_589_nm": 0.222, "abbe_number": null, "onset_of_direct_absorption_at_1_per_μm_eV": 1.43, "onset_above_band_gap_eV": 0.47, "onset_of_direct_absorption_at_10_per_μm_eV": 1.96, "direct_absorption_at_589_nm_per_μm": 12, "efficiency_of_an_ideal_solar_cell_0.5_μm_thick_by_direct_absorption_percent": 19.0}, "structure": {"cell": {"a": 4.027, "b": 7.499, "c": 14.304}, "sites": [["Ag", "2a", 0, 0, 0], ["Ag", "8l", 0, 0.2548, 0.3201], ["Bi", "2d", 0.5, 0, 0.5], ["S", "4h", 0, 0.2678, 0.5], ["S", "4j", 0.5, 0, 0.3027]], "relaxed_in": "r²SCAN", "starting_structure": "a calculated one from the Alexandria database"}, "ground_state": {"method": "r²SCAN", "program": "dft", "energy_above_hull_meV_per_atom": 71, "magnetic_order": "none"}, "notes_on_the_results": {"notes": ["Every transition is moved up by 0.57 eV, which makes the least direct gap 1.40 eV, as in HSE06. The band gap in HSE06 is 0.96 eV, and without phonons nothing is absorbed between the two.", "The transition across r²SCAN's least direct gap, at a point near k = (0, 0, 0.34), is allowed: its Kane energy 2|p|²/m is 1.15 eV, as a mean over polarisations (3.5 along a, 0.00 along b and 0.00 along c).", "Some polarisation reaches 1 per μm at 1.40 eV, and at 1.76 eV all of them do, a spread of 0.36 eV. By axis, it is first reached at 1.40 eV along a, 1.68 eV along b and 1.76 eV along c.", "Up to 8 eV, the mean ε₂, smoothed by 0.1 eV, has peaks of 14 at 3.1 eV and 9.8 at 4.7 eV.", "Light of 589 nm lies above the direct gap, so the index there is the real part of a complex one, which we haven't tested and which can change fast with the wavelength. The mean index rises by 0.3111 from 656 to 486 nm, for an Abbe number of 8.8, which doesn't count, since the crystal absorbs at or near those wavelengths.", "Sunlight (AM1.5G) offers 50.5 mA/cm² above the band gap of 0.96 eV, of which a film 500 nm thick on a mirror, with no reflection at its front, absorbs 31.2 by direct transitions. With only the radiative loss of a perfect absorber with that gap, a film's efficiency would be 19.0%. With so indirect a gap a real film also absorbs with a phonon's help, as silicon does, and could be far more efficient.", "Spin–orbit coupling, which is left out, narrows the least direct gap by 0.29 eV, and may move the onsets by as much. A solar cell's efficiency could be far from this one.", "The remaining notes are on the crystal's structure and ground state.", "Another structure of this formula, one built by analogy in space group Cmc2_1, lies 52 meV per atom below the crystal."]}, "run_times": {"this_property": ["HSE06 single point with band energies (10 atoms, 80 k-points, bands at 6 k-points): 27 s on 16 vCPUs (AMD EPYC).", "HSE06 single point (10 atoms, 80 k-points): 23 s on 16 vCPUs (AMD EPYC).", "r²SCAN single point with independent-particle optics (10 atoms, 160 k-points, 80-point k-mesh for the optics, 109 bands, k·p interpolation between the k-points): 81 s on 4 vCPUs (AMD EPYC).", "r²SCAN single point with independent-particle optics (10 atoms, 160 k-points, 1 k-point for the optics, 15 empty bands): 18 s on 4 vCPUs (AMD EPYC).", "Together these used 20 vCPU-minutes."]}}